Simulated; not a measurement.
{"material": "NiSi on 4H-SiC(0001)", "family": "contacts to silicon carbide", "design": {"semiconductor": "4H-SiC", "face": "(0001)", "contact": "NiSi"}, "name": "NiSi on 4H-SiC(0001)", "semiconductor": "4H-SiC", "semiconductor_face": "(0001)", "contact": "NiSi", "contact_structure": "MnP type", "contact_space_group": "Pnma", "spin": "none, so any magnetic order is left out", "terminating_element": null, "segregated_element": null, "method": "Periodic cells of alternating semiconductor and contact, each with two interfaces and its own orientation of the contact, which takes the strain. The learned potential PET-MAD chose each cell's endings and arrangement. Our DFT code then relaxed all but the semiconductor's middle in r²SCAN (PAW, 480 eV). A barrier joins r²SCAN's Fermi level to the bulk's HSE06 band edges through the electrostatic potential in that middle, with spin–orbit coupling in the valence edge. It is the named face's, and the interface energy is the mean of that face's and the opposite one's. The interface energy is against the bulk semiconductor and the strained contact, whose strain energy is the learned potential's, at the chemical potentials given, and against the pure element for any added atoms. A relaxation has settled once its forces are under 0.12 eV/Å and the next step promises under 0.03 eV, or once they are under 0.35 eV/Å and two steps have gained under 0.03 eV.", "check_against_measurements": {"summary": "This method failed its comparison with measurements on such contacts. Against 8 published barriers of cleanly laid or reacted contacts on bare 6H-SiC, it was 0.39 eV off (root mean square), and 0.18 eV too high on average. Seven more, on oxygen-covered 3C-SiC, were 0.71 eV too low. Over all 15, the difference between two contacts was 0.51 eV off, which is worse than the 0.41 eV of predicting none, and had the right sign in only 12 of 23 pairs that differ by 0.2 eV or more. Most compounds, and interface energies, are unchecked. The calculated gaps are 0.11 to 0.14 eV under the measured ones in Hara's thesis (Kyoto University). So these values are this method's, and aren't known to be a real contact's.", "properties": {}}, "notes": ["on this polar face the barrier is rough, as the potential's slope in the semiconductor's middle is followed in a straight line to the face", "every interface is clean and at 0 K; the search lets the outer 3 to 4 Å of each crystal mix, which for a reactive metal can take up most or all of the contact, as that may be only 11 Å thick", "the search is short and can miss the lowest arrangement, and the barriers have no image lowering or band bending", "the k-mesh is shifted to leave out the zone's centre, so states at a band's very edge aren't sampled; a negative barrier means that the Fermi level lies in the band, and its size is rough", "VASP supplied the band edges' small steps from the k-mesh to the true extrema, and the spin–orbit shift", "the cells aren't all stoichiometric, so the interface energy can hang on the chemical potentials, which are in the middle of any range that the two crystals allow; in some pairs it moves by more than 1 J/m² over that range", "the search could add or remove outer atoms, so the element that meets the contact needn't be the one that usually ends this face"], "electron_barrier_eV": 1.35, "hole_barrier_eV": 1.79, "hse06_band_gap_eV": 3.14, "interface_energy_J_per_m2": 1.93, "values_are": "means over the cells", "cells_without_a_result": 0, "barrier_standard_error_eV": 0.19, "barrier_standard_error_is": "from the 0.27 eV by which such a contact's cells usually scatter", "chemical_potentials_against_the_elements_eV": {"Si": -0.36, "C": -0.36, "Ni": -0.6}, "cells": [{"contact_face": "(011)", "contact_strains_percent": [4.3, -5.3], "area_angstrom2": 32.8, "formula": "C36Ni18Si54", "electron_barrier_eV": 1.19, "hole_barrier_eV": 1.95, "interface_energy_J_per_m2": 1.78, "rough_electron_barrier_at_the_opposite_face_eV": 1.35, "k_mesh": [6, 4, 1], "largest_force_eV_per_angstrom": 0.111, "relaxation_settled": true, "thickest_mixed_layer_angstrom": 0.0, "contact_atoms": 36, "contact_atoms_over_3.6_angstrom_from_the_semiconductors": 24, "structure_from_the_learned_potential": {"lattice_angstrom": [[0.0, 5.327, 0.0], [-6.152, 0.0, 0.0], [1.315, -0.186, 35.901]], "species": ["Si", "Si", "Ni", "Ni", "Ni", "Ni", "Si", "Si", "Si", "Si", "C", "C", "C", "C", "Si", "Si", "Si", "Si", "C", "C", "C", "C", "Si", "Si", "Si", "Si", "C", "C", "C", "C", "Si", "Si", "Si", "Si", "C", "C", "C", "C", "Si", "Si", "Si", "Si", "C", "C", "C", "C", "Si", "Si", "Si", "Si", "C", "C", "C", "C", "Si", "Si", "Si", "Si", "C", "C", "C", "C", "Si", "Si", "Si", "Si", "C", "C", "C", "C", "Si", "Si", "Si", "Si", "C", "C", "C", "C", "Si", "Si", "Si", "Si", "Ni", "Ni", "Si", "Si", "Ni", "Ni", "Ni", "Ni", "Si", "Si", "Si", "Si", "Ni", "Ni", "Ni", "Ni", "Si", "Si", "Si", "Si", "Ni", "Ni", "Ni", "Ni", "Si", "Si"], "cartesian_positions_angstrom": [[-4.556, 0.324, -14.761], [-1.467, 4.907, -14.637], [-0.258, 1.359, -13.838], [-3.307, 3.857, -13.778], [-2.734, 1.344, -13.646], [-5.837, 3.861, -13.577], [-1.487, 2.835, -12.469], [-4.565, 2.331, -12.42], [-3.469, 5.317, -12.113], [-5.829, 0.122, -12.089], [-1.529, 2.691, -10.489], [-4.605, 2.64, -10.46], [-3.076, 5.307, -10.312], [-0.022, 0.01, -10.292], [-3.062, 1.789, -9.8], [-6.155, 1.805, -9.779], [-1.544, 4.427, -9.75], [-4.623, 4.407, -9.737], [-3.069, 1.783, -7.902], [-6.155, 1.79, -7.888], [-1.541, 4.428, -7.868], [-4.618, 4.421, -7.859], [-4.612, 0.889, -7.258], [-1.537, 0.888, -7.251], [-3.075, 3.545, -7.231], [-0.005, 3.55, -7.224], [-6.153, 3.551, -5.341], [-1.538, 0.888, -5.356], [-3.075, 3.549, -5.345], [-4.613, 0.889, -5.361], [-4.613, 4.44, -4.723], [-6.151, 1.774, -4.724], [-1.539, 4.439, -4.721], [-3.075, 1.774, -4.724], [-4.614, 4.44, -2.836], [-6.152, 1.776, -2.836], [-1.538, 4.44, -2.836], [-3.076, 1.776, -2.836], [-3.076, 5.327, -2.205], [-4.614, 2.664, -2.205], [0.0, 0.0, -2.205], [-1.538, 2.664, -2.205], [-3.076, 5.327, -0.312], [-4.614, 2.664, -0.312], [0.0, 0.0, -0.312], [-1.538, 2.664, -0.312], [-4.614, 4.44, 0.312], [-6.152, 1.776, 0.312], [-1.538, 4.44, 0.312], [-3.076, 1.776, 0.312], [-4.614, 4.44, 2.199], [-6.152, 1.776, 2.199], [-1.538, 4.44, 2.199], [-3.076, 1.776, 2.199], [-6.152, 3.552, 2.83], [-1.538, 0.888, 2.83], [-3.076, 3.552, 2.83], [-4.614, 0.888, 2.83], [-6.15, 3.552, 4.726], [-1.537, 0.89, 4.734], [-3.075, 3.552, 4.727], [-4.613, 0.889, 4.733], [-4.614, 4.437, 5.346], [-6.15, 1.78, 5.349], [-1.536, 4.437, 5.344], [-3.076, 1.78, 5.35], [-1.534, 4.433, 7.238], [-4.614, 4.436, 7.243], [-6.15, 1.783, 7.249], [-3.078, 1.786, 7.251], [-3.072, 5.33, 7.843], [-6.151, 5.334, 7.854], [-1.535, 2.66, 7.878], [-4.618, 2.666, 7.888], [-3.067, 0.011, 9.722], [-0.002, 0.016, 9.739], [-1.536, 2.667, 9.799], [-4.628, 2.687, 9.833], [-1.537, 4.467, 10.352], [-4.607, 4.494, 10.379], [-3.081, 1.752, 10.4], [-0.007, 1.744, 10.468], [-1.606, 2.545, 11.993], [-4.551, 2.219, 12.086], [-4.565, 5.308, 12.579], [-1.512, 4.742, 12.694], [-0.239, 1.1, 13.429], [-3.343, 3.734, 13.602], [-2.76, 1.013, 13.752], [-5.841, 3.831, 13.816], [-1.513, 2.74, 14.53], [-4.622, 2.057, 14.539], [-6.123, 0.149, 15.464], [-3.021, 4.766, 15.52], [-4.888, 3.726, 16.253], [-1.828, 1.163, 16.298], [-4.322, 1.081, 16.609], [-1.215, 3.798, 16.607], [-3.1, 2.832, 17.427], [-6.17, 2.063, 17.46], [-4.701, 4.716, 18.312], [-1.602, 0.139, 18.331], [-0.41, 3.744, 19.137], [-3.491, 1.136, 19.065], [-5.971, 1.044, 19.53], [-2.903, 3.818, 19.513], [-4.771, 2.785, 20.262], [-1.709, 2.079, 20.236]]}, "structure_relaxed_in_r2scan": {"lattice_angstrom": [[0.0, 5.327, 0.0], [-6.152, 0.0, 0.0], [1.261, -0.201, 35.953]], "species": ["Si", "Si", "Ni", "Ni", "Ni", "Ni", "Si", "Si", "Si", "Si", "C", "C", "C", "C", "Si", "Si", "Si", "Si", "C", "C", "C", "C", "Si", "Si", "Si", "Si", "C", "C", "C", "C", "Si", "Si", "Si", "Si", "C", "C", "C", "C", "Si", "Si", "Si", "Si", "C", "C", "C", "C", "Si", "Si", "Si", "Si", "C", "C", "C", "C", "Si", "Si", "Si", "Si", "C", "C", "C", "C", "Si", "Si", "Si", "Si", "C", "C", "C", "C", "Si", "Si", "Si", "Si", "C", "C", "C", "C", "Si", "Si", "Si", "Si", "Ni", "Ni", "Si", "Si", "Ni", "Ni", "Ni", "Ni", "Si", "Si", "Si", "Si", "Ni", "Ni", "Ni", "Ni", "Si", "Si", "Si", "Si", "Ni", "Ni", "Ni", "Ni", "Si", "Si"], "cartesian_positions_angstrom": [[-4.544, 0.327, -14.777], [-1.466, 4.958, -14.701], [-0.238, 1.368, -13.844], [-3.273, 3.896, -13.813], [-2.746, 1.368, -13.637], [-5.868, 3.878, -13.589], [-1.486, 2.827, -12.443], [-4.579, 2.33, -12.428], [-3.471, 5.335, -12.106], [-5.815, 0.101, -12.084], [-1.53, 2.683, -10.482], [-4.607, 2.643, -10.466], [-3.075, 5.307, -10.304], [-0.022, 0.01, -10.286], [-3.064, 1.788, -9.801], [-6.156, 1.802, -9.78], [-1.543, 4.423, -9.756], [-4.622, 4.407, -9.738], [-3.072, 1.781, -7.894], [-6.156, 1.789, -7.881], [-1.542, 4.426, -7.863], [-4.619, 4.418, -7.855], [-4.614, 0.886, -7.264], [-1.539, 0.884, -7.258], [-3.076, 3.542, -7.235], [-0.008, 3.548, -7.228], [-6.154, 3.547, -5.338], [-1.539, 0.883, -5.355], [-3.077, 3.545, -5.342], [-4.614, 0.884, -5.358], [-4.614, 4.437, -4.727], [-6.153, 1.772, -4.728], [-1.54, 4.437, -4.725], [-3.076, 1.771, -4.728], [-4.614, 4.44, -2.836], [-6.152, 1.776, -2.836], [-1.538, 4.44, -2.836], [-3.076, 1.776, -2.836], [-3.076, 5.327, -2.205], [-4.614, 2.664, -2.205], [0.0, 0.0, -2.205], [-1.538, 2.664, -2.205], [-3.076, 5.327, -0.312], [-4.614, 2.664, -0.312], [0.0, 0.0, -0.312], [-1.538, 2.664, -0.312], [-4.614, 4.44, 0.312], [-6.152, 1.776, 0.312], [-1.538, 4.44, 0.312], [-3.076, 1.776, 0.312], [-4.614, 4.44, 2.199], [-6.152, 1.776, 2.199], [-1.538, 4.44, 2.199], [-3.076, 1.776, 2.199], [-6.152, 3.552, 2.83], [-1.538, 0.888, 2.83], [-3.076, 3.552, 2.83], [-4.614, 0.888, 2.83], [-6.152, 3.553, 4.719], [-1.539, 0.889, 4.727], [-3.077, 3.552, 4.72], [-4.615, 0.889, 4.726], [-4.614, 4.439, 5.348], [-6.152, 1.783, 5.35], [-1.539, 4.438, 5.345], [-3.078, 1.782, 5.352], [-1.538, 4.437, 7.227], [-4.615, 4.442, 7.236], [-6.154, 1.787, 7.238], [-3.08, 1.787, 7.243], [-3.071, 5.335, 7.853], [-6.157, 5.338, 7.854], [-1.539, 2.667, 7.88], [-4.62, 2.671, 7.888], [-3.064, 0.022, 9.726], [-0.01, 0.026, 9.723], [-1.541, 2.683, 9.781], [-4.627, 2.707, 9.808], [-1.533, 4.478, 10.372], [-4.614, 4.514, 10.37], [-3.09, 1.77, 10.409], [-0.006, 1.759, 10.451], [-1.592, 2.502, 11.994], [-4.577, 2.18, 12.109], [-4.604, 5.287, 12.585], [-1.501, 4.726, 12.712], [-0.245, 1.074, 13.48], [-3.356, 3.736, 13.591], [-2.788, 0.998, 13.729], [-5.847, 3.834, 13.886], [-1.542, 2.726, 14.489], [-4.615, 2.048, 14.566], [-6.091, 0.151, 15.518], [-3.036, 4.77, 15.512], [-4.873, 3.716, 16.307], [-1.824, 1.157, 16.296], [-4.311, 1.065, 16.664], [-1.21, 3.793, 16.568], [-3.069, 2.828, 17.44], [-6.172, 2.066, 17.448], [-4.669, 4.716, 18.369], [-1.585, 0.118, 18.336], [-0.39, 3.717, 19.124], [-3.457, 1.144, 19.087], [-5.95, 1.053, 19.521], [-2.874, 3.817, 19.536], [-4.754, 2.789, 20.3], [-1.694, 2.071, 20.278]]}}, {"contact_face": "(110)", "contact_strains_percent": [0.8, -4.3], "area_angstrom2": 32.8, "formula": "C36Ni19Si56", "electron_barrier_eV": 1.5, "hole_barrier_eV": 1.64, "interface_energy_J_per_m2": 2.09, "rough_electron_barrier_at_the_opposite_face_eV": 1.93, "k_mesh": [6, 4, 1], "largest_force_eV_per_angstrom": 0.09, "relaxation_settled": true, "thickest_mixed_layer_angstrom": 0.0, "contact_atoms": 39, "contact_atoms_over_3.6_angstrom_from_the_semiconductors": 27, "structure_from_the_learned_potential": {"lattice_angstrom": [[0.0, 5.327, 0.0], [-6.152, 0.0, 0.0], [0.46, 1.835, 37.287]], "species": ["Si", "Si", "Ni", "Ni", "Si", "Ni", "Ni", "Si", "Si", "Si", "C", "C", "C", "C", "Si", "Si", "Si", "Si", "C", "C", "C", "C", "Si", "Si", "Si", "Si", "C", "C", "C", "C", "Si", "Si", "Si", "Si", "C", "C", "C", "C", "Si", "Si", "Si", "Si", "C", "C", "C", "C", "Si", "Si", "Si", "Si", "C", "C", "C", "C", "Si", "Si", "Si", "Si", "C", "C", "C", "C", "Si", "Si", "Si", "Si", "C", "C", "C", "C", "Si", "Si", "Si", "Si", "C", "C", "C", "C", "Si", "Si", "Si", "Si", "Ni", "Si", "Si", "Ni", "Si", "Ni", "Si", "Ni", "Ni", "Si", "Si", "Ni", "Ni", "Si", "Si", "Ni", "Ni", "Si", "Si", "Ni", "Ni", "Si", "Si", "Ni", "Ni", "Si", "Si", "Ni", "Ni"], "cartesian_positions_angstrom": [[-5.813, 2.884, -15.142], [-3.445, 3.862, -14.566], [-4.195, 1.553, -14.108], [-1.082, 4.294, -13.882], [-2.129, 0.962, -13.52], [-0.209, 1.946, -13.228], [-3.346, 4.787, -12.463], [-5.704, 5.258, -12.319], [-4.515, 2.869, -12.204], [-1.835, 3.004, -12.13], [-6.122, 5.322, -10.42], [-3.082, 5.309, -10.432], [-4.623, 2.655, -10.343], [-1.558, 2.69, -10.326], [-0.009, 1.769, -9.787], [-1.546, 4.481, -9.779], [-3.089, 1.734, -9.785], [-4.586, 4.448, -9.751], [-0.006, 1.77, -7.885], [-1.532, 4.449, -7.877], [-3.08, 1.764, -7.877], [-4.614, 4.438, -7.862], [-3.072, 3.548, -7.254], [-6.153, 3.549, -7.25], [-4.618, 0.886, -7.243], [-1.54, 0.888, -7.242], [-6.152, 3.549, -5.351], [-1.538, 0.888, -5.346], [-3.073, 3.55, -5.354], [-4.615, 0.888, -5.346], [-4.613, 4.437, -4.73], [-6.152, 1.775, -4.726], [-1.537, 4.437, -4.728], [-3.076, 1.776, -4.727], [-4.614, 4.44, -2.836], [-6.152, 1.776, -2.836], [-1.538, 4.44, -2.836], [-3.076, 1.776, -2.836], [-3.076, 5.327, -2.205], [-4.614, 2.664, -2.205], [0.0, 0.0, -2.205], [-1.538, 2.664, -2.205], [-3.076, 5.327, -0.312], [-4.614, 2.664, -0.312], [0.0, 0.0, -0.312], [-1.538, 2.664, -0.312], [-4.614, 4.44, 0.312], [-6.152, 1.776, 0.312], [-1.538, 4.44, 0.312], [-3.076, 1.776, 0.312], [-4.614, 4.44, 2.199], [-6.152, 1.776, 2.199], [-1.538, 4.44, 2.199], [-3.076, 1.776, 2.199], [-6.152, 3.552, 2.83], [-1.538, 0.888, 2.83], [-3.076, 3.552, 2.83], [-4.614, 0.888, 2.83], [-6.149, 3.554, 4.732], [-1.539, 0.891, 4.725], [-3.076, 3.553, 4.732], [-4.613, 0.888, 4.726], [-4.612, 4.444, 5.354], [-6.151, 1.773, 5.344], [-1.537, 4.445, 5.345], [-3.077, 1.775, 5.348], [-6.153, 1.766, 7.235], [-1.534, 4.448, 7.238], [-3.075, 1.772, 7.244], [-4.611, 4.445, 7.257], [-1.532, 2.675, 7.845], [-4.621, 2.661, 7.851], [-3.065, 5.324, 7.882], [-0.004, 5.323, 7.89], [-1.52, 2.688, 9.712], [-4.634, 2.661, 9.742], [-0.008, 5.32, 9.826], [-3.053, 0.012, 9.822], [-3.066, 1.82, 10.321], [-4.618, 4.424, 10.385], [-0.015, 1.781, 10.378], [-1.524, 4.405, 10.518], [-3.316, 4.794, 12.151], [-2.746, 2.539, 12.491], [-0.272, 2.032, 12.704], [-1.173, 4.096, 13.084], [-5.129, 4.462, 13.435], [-4.338, 1.365, 13.476], [-2.466, 0.318, 14.147], [-3.31, 3.45, 14.582], [-0.276, 0.746, 14.63], [-1.004, 2.997, 15.125], [-4.715, 1.964, 15.604], [-5.364, 4.14, 16.006], [-2.368, 1.471, 16.11], [-3.082, 4.602, 16.546], [-0.616, 0.289, 16.973], [-1.323, 3.451, 17.474], [-4.477, 0.779, 17.521], [-5.188, 2.97, 17.979], [-2.739, 1.961, 18.425], [-3.432, 4.131, 18.894], [-0.456, 1.472, 18.937], [-1.172, 4.626, 19.452], [-4.861, 0.29, 19.803], [-5.589, 3.443, 20.294], [-2.566, 0.787, 20.391], [-3.263, 2.983, 20.874], [-0.834, 1.938, 21.332], [-1.533, 4.128, 21.85], [-4.736, 1.499, 21.714]]}, "structure_relaxed_in_r2scan": {"lattice_angstrom": [[0.0, 5.327, 0.0], [-6.152, 0.0, 0.0], [0.343, 1.828, 37.294]], "species": ["Si", "Si", "Ni", "Ni", "Si", "Ni", "Ni", "Si", "Si", "Si", "C", "C", "C", "C", "Si", "Si", "Si", "Si", "C", "C", "C", "C", "Si", "Si", "Si", "Si", "C", "C", "C", "C", "Si", "Si", "Si", "Si", "C", "C", "C", "C", "Si", "Si", "Si", "Si", "C", "C", "C", "C", "Si", "Si", "Si", "Si", "C", "C", "C", "C", "Si", "Si", "Si", "Si", "C", "C", "C", "C", "Si", "Si", "Si", "Si", "C", "C", "C", "C", "Si", "Si", "Si", "Si", "C", "C", "C", "C", "Si", "Si", "Si", "Si", "Ni", "Si", "Si", "Ni", "Si", "Ni", "Si", "Ni", "Ni", "Si", "Si", "Ni", "Ni", "Si", "Si", "Ni", "Ni", "Si", "Si", "Ni", "Ni", "Si", "Si", "Ni", "Ni", "Si", "Si", "Ni", "Ni"], "cartesian_positions_angstrom": [[-5.766, 2.874, -15.131], [-3.413, 3.815, -14.56], [-4.17, 1.56, -14.061], [-1.063, 4.257, -13.903], [-2.094, 0.92, -13.502], [-0.217, 1.965, -13.23], [-3.358, 4.775, -12.473], [-5.734, 5.282, -12.314], [-4.574, 2.898, -12.197], [-1.826, 3.005, -12.126], [-6.126, 5.324, -10.426], [-3.08, 5.314, -10.419], [-4.628, 2.665, -10.352], [-1.563, 2.698, -10.334], [-0.014, 1.77, -9.788], [-1.55, 4.485, -9.769], [-3.095, 1.74, -9.778], [-4.587, 4.456, -9.748], [-0.01, 1.773, -7.889], [-1.533, 4.451, -7.875], [-3.083, 1.77, -7.88], [-4.617, 4.439, -7.864], [-3.073, 3.551, -7.252], [-6.155, 3.55, -7.249], [-4.621, 0.888, -7.244], [-1.543, 0.89, -7.241], [-6.154, 3.547, -5.351], [-1.54, 0.887, -5.348], [-3.076, 3.549, -5.353], [-4.618, 0.888, -5.349], [-4.615, 4.438, -4.729], [-6.154, 1.775, -4.724], [-1.539, 4.438, -4.727], [-3.078, 1.776, -4.726], [-4.614, 4.44, -2.836], [-6.152, 1.776, -2.836], [-1.538, 4.44, -2.836], [-3.076, 1.776, -2.836], [-3.076, 5.327, -2.205], [-4.614, 2.664, -2.205], [0.0, 0.0, -2.205], [-1.538, 2.664, -2.205], [-3.076, 5.327, -0.312], [-4.614, 2.664, -0.312], [0.0, 0.0, -0.312], [-1.538, 2.664, -0.312], [-4.614, 4.44, 0.312], [-6.152, 1.776, 0.312], [-1.538, 4.44, 0.312], [-3.076, 1.776, 0.312], [-4.614, 4.44, 2.199], [-6.152, 1.776, 2.199], [-1.538, 4.44, 2.199], [-3.076, 1.776, 2.199], [-6.152, 3.552, 2.83], [-1.538, 0.888, 2.83], [-3.076, 3.552, 2.83], [-4.614, 0.888, 2.83], [-6.143, 3.556, 4.728], [-1.532, 0.896, 4.722], [-3.069, 3.562, 4.728], [-4.606, 0.894, 4.724], [-4.607, 4.452, 5.352], [-6.144, 1.778, 5.347], [-1.526, 4.453, 5.343], [-3.068, 1.787, 5.344], [-6.141, 1.78, 7.238], [-1.517, 4.462, 7.231], [-3.062, 1.796, 7.234], [-4.601, 4.46, 7.25], [-1.516, 2.695, 7.848], [-4.61, 2.681, 7.856], [-3.049, 5.346, 7.857], [0.01, 5.338, 7.9], [-1.499, 2.712, 9.721], [-4.612, 2.688, 9.751], [0.018, 5.333, 9.847], [-3.03, 0.04, 9.754], [-3.041, 1.826, 10.293], [-4.558, 4.462, 10.417], [0.006, 1.798, 10.379], [-1.536, 4.439, 10.514], [-3.414, 4.604, 12.336], [-2.772, 2.415, 12.51], [-0.273, 2.013, 12.741], [-1.228, 4.03, 13.125], [-5.217, 4.382, 13.529], [-4.365, 1.286, 13.52], [-2.469, 0.284, 14.189], [-3.318, 3.409, 14.642], [-0.291, 0.729, 14.68], [-1.014, 2.964, 15.17], [-4.721, 1.939, 15.642], [-5.37, 4.113, 16.05], [-2.376, 1.441, 16.169], [-3.093, 4.581, 16.589], [-0.634, 0.25, 17.013], [-1.338, 3.424, 17.518], [-4.489, 0.754, 17.573], [-5.197, 2.94, 18.018], [-2.756, 1.952, 18.472], [-3.462, 4.111, 18.946], [-0.478, 1.452, 18.969], [-1.206, 4.616, 19.481], [-4.899, 0.254, 19.834], [-5.62, 3.417, 20.304], [-2.599, 0.77, 20.427], [-3.305, 2.951, 20.939], [-0.882, 1.951, 21.367], [-1.577, 4.123, 21.86], [-4.796, 1.47, 21.718]]}}], "run_times": ["structure search with the learned potential PET-MAD, 2 runs (108 to 111 atoms): 673 to 677 s each on 16 vCPUs (AMD EPYC).", "r²SCAN relaxation in our DFT code, 2 runs (108 to 111 atoms): 80 to 83 s each on 16 vCPUs (AMD EPYC).", "r²SCAN single point in our DFT code (108 atoms): 181 s on 16 vCPUs (AMD EPYC).", "r²SCAN single point in our DFT code (111 atoms): 178 s on 16 vCPUs (AMD EPYC)."]}